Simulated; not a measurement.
{"formula": "Y2O3", "space_group": "C2/m", "property": "elastic stiffness", "method": {"name": "r²SCAN, from the stresses under strains of about 1% with the atoms relaxed, at 0 K", "program": "dft", "known_error": "In our tests of r²SCAN on semiconductors and insulators without moments, the bulk modulus was typically 6% from the measured one (167 crystals), and the shear modulus 4%, mostly too high (57)."}, "notes": ["The constants are the independent ones, in Voigt's notation, with x along a and y in the plane of a and b.", "The first three moduli are a polycrystal's, as Hill's means of Reuss's and Voigt's bounds, and they give the sound speeds and the Debye temperature. The hydrostatic bulk modulus is a single crystal's, in the limit of zero pressure. The minimum conductivity is Cahill's estimate of what vibrations alone would carry in the same solid fully disordered, at high temperature, and isn't the crystal's.", "An elastically stable crystal can still have unstable vibrations.", "The remaining notes are on the crystal's structure and ground state.", "A real form can lie above another if it is made at high pressure or temperature. DFT can also misrank two forms, as r²SCAN puts rutile above anatase, and hcp Co above bcc.", "The gap in r²SCAN is typically 20 to 30% too narrow, by our tests."], "caution": "The crystal's structure or ground state is in some doubt; see the notes after the results.", "values": {"bulk_modulus_GPa": 154, "shear_modulus_GPa": 69.5, "young_modulus_GPa": 181, "poisson_ratio": 0.3, "elastically_stable": true, "elastic_constants_GPa": {"C11": 203, "C12": 129, "C13": 89.8, "C22": 276, "C23": 94.0, "C33": 307, "C44": 39.9, "C55": 76.9, "C66": 99.6, "C15": 17.2, "C25": 18.6, "C35": -5.9, "C46": 7.8}, "density_g_per_cm3": 5.45, "hydrostatic_bulk_modulus_GPa": 152, "bulk_modulus_bounds_GPa": [152, 157], "shear_modulus_bounds_GPa": [64.1, 74.9], "universal_anisotropy_index": 0.88, "bulk_over_shear_modulus": 2.22, "young_moduli_along_x_y_z_GPa": [134, 188, 257], "linear_compressibilities_along_x_y_z_per_TPa": [3.19, 1.57, 1.82], "longitudinal_sound_speed_km_per_s": 6.73, "transverse_sound_speed_km_per_s": 3.57, "mean_sound_speed_km_per_s": 3.99, "debye_temperature_K": 496, "minimum_lattice_thermal_conductivity_W_per_m_K": 1.3}, "measured": ["The measured bulk modulus is 159 GPa, with its pressure derivative fixed at 4, from the equation of state (quoted by Ibáñez et al., arXiv:2005.12956, 2020).", "Crystals usually soften as they warm, so a modulus that is measured at room temperature tends to lie below the true one at 0 K.", "Measured on Y2O3 (cubic, Ia-3): Debye temperature 465 K (single crystal).", "Measured on Y2O3 (Ia-3): Debye temperature 460 K (approximate).", "Measured on Y2O3 (Ia-3): Poisson's ratio 0.3.", "Measured on Y2O3 (Ia-3): Poisson's ratio 0.3 (polycrystal, 99.99% dense, ultrasonic pulse-echo).", "Measured on Y2O3 (Ia-3): Young's modulus 173 GPa.", "Measured on Y2O3 (Ia-3): Young's modulus 174 GPa (ceramic).", "Measured: bulk modulus 159 GPa (powder, pressure-volume equation of state).", "Measured: bulk modulus 155 GPa (powder, pressure-volume equation of state).", "Measured: density 5.43 g/cm³ (monoclinic).", "Measured: density 5.41 g/cm³ (monoclinic, theoretical (X-ray) density).", "Measured on Y2O3 (cubic, Ia-3): longitudinal speed of sound 6.66 km/s (polycrystal, 298 K, resonance).", "Measured on Y2O3 (Ia-3): longitudinal speed of sound 6.876 km/s (polycrystal, 99.99% dense, ultrasonic pulse-echo).", "Measured on Y2O3 (Ia-3): shear modulus 67 GPa.", "Measured on Y2O3 (cubic, Ia-3): shear modulus 66.3 GPa.", "Measured on Y2O3 (cubic, Ia-3): transverse speed of sound 3.609 km/s (polycrystal, 298 K, resonance).", "Measured on Y2O3 (Ia-3): transverse speed of sound 3.67 km/s (polycrystal, 99.99% dense, ultrasonic pulse-echo).", "Measured on Y2O3 (Ia-3): transverse speed of sound 3.712 km/s (polycrystal, 99.7% dense, ultrasonic)."], "structure": {"cell": {"a": 13.947, "b": 3.489, "c": 8.613, "beta": 100.2}, "sites": [["Y", "4i", 0.1353, 0, 0.4875], ["Y", "4i", 0.1906, 0, 0.137], ["Y", "4i", 0.4671, 0, 0.1866], ["O", "2a", 0, 0, 0], ["O", "4i", 0.0291, 0, 0.6569], ["O", "4i", 0.2934, 0, 0.3767], ["O", "4i", 0.3254, 0, 0.0302], ["O", "4i", 0.3724, 0, 0.7177]], "relaxed_in": "r²SCAN", "starting_structure": "a calculated one from the Materials Project"}, "ground_state": {"method": "r²SCAN", "program": "dft", "energy_above_hull_meV_per_atom": 34, "magnetic_order": "none"}, "notes_on_the_results": {"notes": ["The remaining notes are on the crystal's structure and ground state.", "The crystal lies 34 meV per atom above another structure of this formula, a measured one (COD 1513300) in space group Ia-3."]}, "run_times": {"this_property": ["r²SCAN relaxation in a fixed cell for the elastic constants, 8 runs (15 atoms, 108 k-points): from 13 s to 69 s (both of those: 5 steps) on 16 vCPUs, summing to 3.0 min."]}}